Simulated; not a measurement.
{"formula": "Ca4Bi2O", "space_group": "I4/mmm", "property": "relaxed structure and formation energy", "method": {"name": "r²SCAN+rVV10", "program": "dft", "known_error": "On compounds with a large volume per atom in our tests, it missed measured formation enthalpies by 0.06 eV per atom and volumes by 1.7% on average."}, "notes": ["A learned potential took the relaxation's first steps, and DFT finished it. No distortion of lower symmetry was looked for, except any that an order of spins or orbitals brings, so the crystal may be unstable against one.", "The values with spin–orbit coupling rest on a further run, with no atom moved. All the others leave it out. In our tests on four compounds of Pb, formation energies lay 0.12 eV per atom below measured enthalpies on average without the coupling, and 0.03 below with it.", "The hull is built from a list of measured and predicted phases of these elements, in the same method. Most of those were relaxed by a learned potential and then loosely by DFT, which in a few left the potential's cell as it was.", "Without spin–orbit coupling, which lowers free atoms of Tl, Pb, Bi and Po, the cohesive energy is too high.", "A label such as Ca1 counts that element's sites, in the structure's order.", "The formation energy is relative to fcc Ca, rhombohedral Bi and O₂ molecules.", "Our list of phases has no other structure of this formula, so none was compared.", "Without spin–orbit coupling, the gap in r²SCAN+rVV10 of a compound of Pb, Bi or Po can be far wider than the real one, as it is in PbTe and Bi₂Te₃.", "With spin–orbit coupling a gap in r²SCAN+rVV10 is usually too narrow, so it needn't be nearer the real one than the gap without."], "values": {"formation_energy_eV_per_atom": -1.757, "energy_above_hull_meV_per_atom": 0, "cohesive_energy_eV_per_atom": 4.16, "band_gap_eV": 1.15, "gap_is_direct": false, "least_direct_gap_eV": 1.44, "density_g_per_cm3": 5.4, "volume_Å3_per_atom": 26.09, "magnetic_order": "none", "formation_energy_with_spin_orbit_eV_per_atom": -1.734, "band_gap_with_spin_orbit_eV": 0.63, "least_direct_gap_with_spin_orbit_eV": 0.95, "dimensions_of_bonding": 3, "is_polar": false, "nearest_neighbours_Å": {"Ca–O": 2.36, "Ca–Bi": 3.22}, "neighbours": {"Ca1": "2 O at 2.36 Å (180° apart) and 4 Bi at 3.30 Å", "Ca2": "1 O at 2.68 Å and 5 Bi (1 at 3.22 and 4 at 3.36 Å)", "Bi": "9 Ca (1 at 3.22, 4 at 3.30 and 4 at 3.36 Å)", "O": "6 Ca (4 at 2.36 and 2 at 2.68 Å) [OCa₆ octahedron, uneven bonds]"}, "shortest_distances_of_other_pairs_Å": {"Ca–Ca": 3.33}, "lowest_mixture_of_other_formulas": [{"formula": "Ca3Bi2", "space_group": "Pnma", "share_of_atoms": 0.714, "formation_energy_eV_per_atom": -1.056, "structure_is_from": "our own calculations"}, {"formula": "CaO", "space_group": "Fm-3m", "share_of_atoms": 0.286, "formation_energy_eV_per_atom": -3.28, "structure_is_from": "the Materials Project"}], "energy_above_that_mixture_meV_per_atom": -65}, "structure": {"cell": {"a": 4.716, "c": 16.418}, "sites": [["Ca", "4c", 0, 0.5, 0], ["Ca", "4e", 0, 0, 0.1631], ["Bi", "4e", 0, 0, 0.3594], ["O", "2a", 0, 0, 0]], "relaxed_in": "r²SCAN+rVV10", "before_relaxation": {"source": "a calculated one from the Materials Project", "space_group": "I4/mmm", "cell": {"a": 4.753, "c": 16.538}, "sites": [["Ca", "4c", 0, 0.5, 0], ["Ca", "4e", 0, 0, 0.1627], ["Bi", "4e", 0, 0, 0.3592], ["O", "2a", 0, 0, 0]]}}, "notes_on_the_results": {"notes": ["The relaxed crystal is itself among the listed phases, one from the Materials Project, and the Materials Project or the COD lists a sample in its space group.", "No moments survive from a start with parallel spins.", "The band gap is indirect, from Γ to the zone-boundary point k = (0, 0, 1). The least direct gap lies at a point near k = (0, 0, 0.48). Here k is in the reciprocal axes of the conventional cell."]}, "run_times": {"relaxation_and_ground_state": ["r²SCAN+rVV10 single point, 3 runs (7 atoms): from 6 s (36 k-points) to 16 s (75 k-points, spin-polarised) on 4 vCPUs (AMD EPYC), summing to 30 s.", "r²SCAN+rVV10 relaxation (7 atoms, 75 k-points, 4 steps): 19 s on 4 vCPUs (AMD EPYC).", "r²SCAN+rVV10 single point with band energies, 3 runs (7 atoms, 75 k-points): from 6 s (bands at 6 k-points) to 10 s (bands at 39 k-points) on 4 vCPUs (AMD EPYC), summing to 23 s.", "r²SCAN+rVV10+SOC single point with band energies (7 atoms, 36 k-points, bands at 10 k-points): 32 s on 4 vCPUs (AMD EPYC).", "r²SCAN+rVV10+SOC single point with band energies (7 atoms, 36 k-points, with a search for the band edges): 27 s on 16 vCPUs (AMD EPYC).", "Together these used 14 vCPU-minutes."]}}